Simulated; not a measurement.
{"formula": "Ra4Hf3S10", "space_group": "I4/mmm", "property": "electric field gradients and quadrupole couplings", "method": {"name": "r²SCAN+rVV10", "program": "dft", "known_error": "In our tests on 74 crystals, 83 quadrupole couplings of various elements lay typically 10% from the measured ones, and within 25% four times in five, though small ones can be far off."}, "notes": ["The gradients are for atoms at rest. Vzz is the tensor's principal value of largest size. A coupling is the size of eQVzz/h, for the isotope's tabulated quadrupole moment Q (Stone, IAEA, INDC(NDS)-0833, 2021). A site's number counts its element's sites in the structure's order.", "Spin–orbit coupling is left out, which can move the gradients at and beside Hf. In our tests it moved some heavy elements' by next to nothing, and Bi's in Bi₂Se₃ by over half.", "We haven't compared a gradient at Ra1 and Ra2 with measurement, so the known error doesn't cover it.", "The remaining notes are on the crystal's structure and ground state.", "Nearly all the compounds of Ra from which the hull is built are copies of like elements' compounds, so a missing competing phase is likelier than usual."], "caution": "The crystal's structure or ground state is in some doubt; see the notes after the results.", "values": {"sites": {"Ra1": {"Vzz_1e21_V_per_m2": -8.43, "asymmetry": 0.0}, "Ra2": {"Vzz_1e21_V_per_m2": 2.61, "asymmetry": 0.0}, "Hf1": {"Vzz_1e21_V_per_m2": -0.8, "asymmetry": 0.0, "isotope": "177Hf", "quadrupole_coupling_size_MHz": 65.2, "highest_NQR_line_MHz": 14.0}, "Hf2": {"Vzz_1e21_V_per_m2": -3.31, "asymmetry": 0.0, "isotope": "177Hf", "quadrupole_coupling_size_MHz": 270, "highest_NQR_line_MHz": 57.9}, "S1": {"Vzz_1e21_V_per_m2": 1.81, "asymmetry": 0.41, "Vzz_axis": "at right angles to c (towards a neighbouring Hf)", "isotope": "33S", "quadrupole_coupling_size_MHz": 3.03, "highest_NQR_line_MHz": 1.56}, "S2": {"Vzz_1e21_V_per_m2": 2.31, "asymmetry": 0.0, "Vzz_axis": "along c (towards a neighbouring Hf)", "isotope": "33S", "quadrupole_coupling_size_MHz": 3.88, "highest_NQR_line_MHz": 1.94}, "S3": {"Vzz_1e21_V_per_m2": -0.42, "asymmetry": 0.0, "Vzz_axis": "along c (towards a neighbouring Hf)", "isotope": "33S", "quadrupole_coupling_size_MHz": 0.711, "highest_NQR_line_MHz": 0.355}, "S4": {"Vzz_1e21_V_per_m2": 1.99, "asymmetry": 0.54, "Vzz_axis": "at right angles to c (towards a neighbouring Hf)", "isotope": "33S", "quadrupole_coupling_size_MHz": 3.34, "highest_NQR_line_MHz": 1.75}}}, "structure": {"cell": {"a": 4.993, "c": 36.015}, "sites": [["Ra", "4e", 0, 0, 0.2996], ["Ra", "4e", 0, 0, 0.4322], ["Hf", "2a", 0, 0, 0], ["Hf", "4e", 0, 0, 0.1408], ["S", "4c", 0, 0.5, 0], ["S", "4e", 0, 0, 0.0696], ["S", "4e", 0, 0, 0.2104], ["S", "8g", 0, 0.5, 0.1379]], "relaxed_in": "r²SCAN+rVV10", "starting_structure": "a guess, made by putting other elements into another crystal's structure, with its cell estimated from like compounds, by learned potentials and a fit to DFT's volumes"}, "ground_state": {"method": "r²SCAN+rVV10", "program": "dft", "energy_above_hull_meV_per_atom": 0, "magnetic_order": "none"}, "notes_on_the_results": {"notes": ["By Löwdin's projections, S1's p orbital along the axis of Vzz holds 1.53 electrons, and the two across it 1.61 each on average; S2's p orbital along the axis of Vzz holds 1.54 electrons, and the two across it 1.61 each on average; S4's p orbital along the axis of Vzz holds 1.53 electrons, and the two across it 1.60 each on average. These counts move charge from anions to cations, so they compare only between sites with like neighbours, and to about 0.03 electron. In our tests an imbalance of under 0.2 electron followed the gradient poorly.", "The remaining notes are on the crystal's structure and ground state.", "At its size, the gap in r²SCAN+rVV10 is typically 20 to 40% too narrow, by our tests, and can be under half the real one."]}, "run_times": {"this_property": ["r²SCAN+rVV10 single point with electric field gradients (17 atoms, 81 k-points): 70 s on 4 vCPUs (Intel Xeon).", "r²SCAN+rVV10 single point (17 atoms, 81 k-points): 86 s on 4 vCPUs (Intel Xeon).", "Together these used 10 vCPU-minutes."]}}